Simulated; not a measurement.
{"series": "Pd adatoms at steps of Cu", "what_changes": "the step", "about": "These values are gathered from the members' own records, and the series may have further members that aren't given here. A pair of members is compared in the methods that have both. The methods disagree on it if two put it in opposite orders, each by more than any stated margin, and it's otherwise too close to tell if one is within that margin. Signs are counted likewise. A percentage is null where the mean size is within the margin. Agreement between methods doesn't show that they're right.", "quantities": [{"quantity": "barrier for hopping along the step's foot, in eV", "methods_and_checks": ["Plane-wave PAW in the DFT code. Sites and paths were searched on a learned potential that was corrected to each member's first method, and were converged in every semilocal one, while any hybrid's values are single points. The steps lie only four to six rows apart, and wider terraces weren't tried. That, the slab's thinness and its k-mesh can each move a small value by a large part of itself. A barrier for hopping is the highest saddle on the lowest route that was found from the adatom's lowest site to a copy of it, less that site's energy. Against 5 measured barriers along steps, r²SCAN+rVV10's median error is 35% (0.27 eV), and against 10 measured Ehrlich–Schwoebel barriers it is 0.15 eV (120% of their mean size), with 0.68 eV the worst. PBEsol's are 39% and 136%, and RPBE's 30% and 98%. Always guessing the median measured value would err by 18% and 0.05 eV (44%), so both miss our marks. It was noticed afterwards that one measured descent probably counts from a trap at the step's brink. Counted so, r²SCAN+rVV10's median error falls to 0.10 eV (85%), which still misses. Real steps have kinks, at which descent can be easier."], "members": [{"member": "a B step (with a triangular microfacet) of Cu(111)", "r²SCAN+rVV10": 0.401, "PBEsol": 0.412, "RPBE": 0.346}, {"member": "a close-packed step of Cu(100)", "r²SCAN+rVV10": 0.389, "PBEsol": 0.396, "RPBE": 0.324}, {"member": "an A step (with a square microfacet) of Cu(111)", "r²SCAN+rVV10": 0.385, "PBEsol": 0.399, "RPBE": 0.341}], "agreement": {"margin": 0.02, "all methods": {"on_each_member's_sign": {"agree": 3, "disagree": 0}, "on_each_pair's_order": {"agree": 0, "disagree": 0, "too_close_to_tell": 3}}, "PBEsol against r²SCAN+rVV10": {"on_each_member's_sign": {"agree": 3, "disagree": 0}, "on_each_pair's_order": {"agree": 0, "disagree": 0, "too_close_to_tell": 3}, "mean_difference": 0.0107, "mean_absolute_difference_as_percent_of_the_mean_size": 2.7, "mean_absolute_difference_in_changes_between_members_as_percent_of_their_mean_size": null}, "RPBE against r²SCAN+rVV10": {"on_each_member's_sign": {"agree": 3, "disagree": 0}, "on_each_pair's_order": {"agree": 0, "disagree": 0, "too_close_to_tell": 3}, "mean_difference": -0.0547, "mean_absolute_difference_as_percent_of_the_mean_size": 14.0, "mean_absolute_difference_in_changes_between_members_as_percent_of_their_mean_size": null}}}, {"quantity": "Ehrlich–Schwoebel barrier, by a hop, in eV", "methods_and_checks": ["Plane-wave PAW in the DFT code. Sites and paths were searched on a learned potential that was corrected to each member's first method, and were converged in every semilocal one, while any hybrid's values are single points. The steps lie only four to six rows apart, and wider terraces weren't tried. That, the slab's thinness and its k-mesh can each move a small value by a large part of itself. An Ehrlich–Schwoebel barrier is the descent's saddle less that of the terrace's hop. Against 5 measured barriers along steps, r²SCAN+rVV10's median error is 35% (0.27 eV), and against 10 measured Ehrlich–Schwoebel barriers it is 0.15 eV (120% of their mean size), with 0.68 eV the worst. PBEsol's are 39% and 136%, and RPBE's 30% and 98%. Always guessing the median measured value would err by 18% and 0.05 eV (44%), so both miss our marks. It was noticed afterwards that one measured descent probably counts from a trap at the step's brink. Counted so, r²SCAN+rVV10's median error falls to 0.10 eV (85%), which still misses. Real steps have kinks, at which descent can be easier."], "members": [{"member": "a B step (with a triangular microfacet) of Cu(111)", "r²SCAN+rVV10": 0.72, "PBEsol": 0.715, "RPBE": 0.542}, {"member": "a close-packed step of Cu(100)", "r²SCAN+rVV10": 0.479, "PBEsol": 0.471, "RPBE": 0.324}, {"member": "an A step (with a square microfacet) of Cu(111)", "r²SCAN+rVV10": 0.75, "PBEsol": 0.749, "RPBE": 0.586}], "agreement": {"margin": 0.02, "all methods": {"on_each_member's_sign": {"agree": 3, "disagree": 0}, "on_each_pair's_order": {"agree": 3, "disagree": 0}}, "PBEsol against r²SCAN+rVV10": {"on_each_member's_sign": {"agree": 3, "disagree": 0}, "on_each_pair's_order": {"agree": 3, "disagree": 0}, "mean_difference": -0.00467, "mean_absolute_difference_as_percent_of_the_mean_size": 0.7, "mean_absolute_difference_in_changes_between_members_as_percent_of_their_mean_size": 2.6}, "RPBE against r²SCAN+rVV10": {"on_each_member's_sign": {"agree": 3, "disagree": 0}, "on_each_pair's_order": {"agree": 3, "disagree": 0}, "mean_difference": -0.166, "mean_absolute_difference_as_percent_of_the_mean_size": 25.5, "mean_absolute_difference_in_changes_between_members_as_percent_of_their_mean_size": 8.5}}}, {"quantity": "Ehrlich–Schwoebel barrier, by exchange, in eV", "methods_and_checks": ["Plane-wave PAW in the DFT code. Sites and paths were searched on a learned potential that was corrected to each member's first method, and were converged in every semilocal one, while any hybrid's values are single points. The steps lie only four to six rows apart, and wider terraces weren't tried. That, the slab's thinness and its k-mesh can each move a small value by a large part of itself. An Ehrlich–Schwoebel barrier is the descent's saddle less that of the terrace's hop. Against 5 measured barriers along steps, r²SCAN+rVV10's median error is 35% (0.27 eV), and against 10 measured Ehrlich–Schwoebel barriers it is 0.15 eV (120% of their mean size), with 0.68 eV the worst. PBEsol's are 39% and 136%, and RPBE's 30% and 98%. Always guessing the median measured value would err by 18% and 0.05 eV (44%), so both miss our marks. It was noticed afterwards that one measured descent probably counts from a trap at the step's brink. Counted so, r²SCAN+rVV10's median error falls to 0.10 eV (85%), which still misses. Real steps have kinks, at which descent can be easier."], "members": [{"member": "a B step (with a triangular microfacet) of Cu(111)", "r²SCAN+rVV10": 0.048, "PBEsol": 0.033, "RPBE": 0.039}, {"member": "a close-packed step of Cu(100)", "r²SCAN+rVV10": -0.092, "PBEsol": -0.112, "RPBE": -0.054}, {"member": "an A step (with a square microfacet) of Cu(111)", "r²SCAN+rVV10": 0.192, "PBEsol": 0.187, "RPBE": 0.184}], "agreement": {"margin": 0.02, "all methods": {"on_each_member's_sign": {"agree": 3, "disagree": 0}, "on_each_pair's_order": {"agree": 3, "disagree": 0}}, "PBEsol against r²SCAN+rVV10": {"on_each_member's_sign": {"agree": 3, "disagree": 0}, "on_each_pair's_order": {"agree": 3, "disagree": 0}, "mean_difference": -0.0133, "mean_absolute_difference_as_percent_of_the_mean_size": 12.0, "mean_absolute_difference_in_changes_between_members_as_percent_of_their_mean_size": 5.3}, "RPBE against r²SCAN+rVV10": {"on_each_member's_sign": {"agree": 3, "disagree": 0}, "on_each_pair's_order": {"agree": 3, "disagree": 0}, "mean_difference": 0.007, "mean_absolute_difference_as_percent_of_the_mean_size": 16.6, "mean_absolute_difference_in_changes_between_members_as_percent_of_their_mean_size": 16.5}}}, {"quantity": "energy at the step's foot, from the terrace, in eV", "methods_and_checks": ["Plane-wave PAW in the DFT code. Sites and paths were searched on a learned potential that was corrected to each member's first method, and were converged in every semilocal one, while any hybrid's values are single points. The steps lie only four to six rows apart, and wider terraces weren't tried. That, the slab's thinness and its k-mesh can each move a small value by a large part of itself. It is negative where the step's foot binds the adatom more strongly than the terrace does. It wasn't checked against measurements."], "members": [{"member": "a B step (with a triangular microfacet) of Cu(111)", "r²SCAN+rVV10": -0.875, "PBEsol": -0.88, "RPBE": -0.658}, {"member": "a close-packed step of Cu(100)", "r²SCAN+rVV10": -0.512, "PBEsol": -0.504, "RPBE": -0.345}, {"member": "an A step (with a square microfacet) of Cu(111)", "r²SCAN+rVV10": -0.88, "PBEsol": -0.887, "RPBE": -0.671}], "agreement": {"margin": 0.02, "all methods": {"on_each_member's_sign": {"agree": 3, "disagree": 0}, "on_each_pair's_order": {"agree": 2, "disagree": 0, "too_close_to_tell": 1}}, "PBEsol against r²SCAN+rVV10": {"on_each_member's_sign": {"agree": 3, "disagree": 0}, "on_each_pair's_order": {"agree": 2, "disagree": 0, "too_close_to_tell": 1}, "mean_difference": -0.00133, "mean_absolute_difference_as_percent_of_the_mean_size": 0.9, "mean_absolute_difference_in_changes_between_members_as_percent_of_their_mean_size": 4.1}, "RPBE against r²SCAN+rVV10": {"on_each_member's_sign": {"agree": 3, "disagree": 0}, "on_each_pair's_order": {"agree": 2, "disagree": 0, "too_close_to_tell": 1}, "mean_difference": 0.198, "mean_absolute_difference_as_percent_of_the_mean_size": 26.2, "mean_absolute_difference_in_changes_between_members_as_percent_of_their_mean_size": 13.6}}}, {"quantity": "adsorption energy at the step's foot, in eV", "methods_and_checks": ["Plane-wave PAW in the DFT code. Sites and paths were searched on a learned potential that was corrected to each member's first method, and were converged in every semilocal one, while any hybrid's values are single points. The steps lie only four to six rows apart, and wider terraces weren't tried. That, the slab's thinness and its k-mesh can each move a small value by a large part of itself. An adsorption energy is from the clean slab and the free atom, and is negative where the atom binds. Against 26 measured adsorption energies of metal atoms, nearly all on metals, r²SCAN+rVV10's median error is 26% (0.53 eV; always guessing the measured median gives 15%), and it binds too strongly in 21. That misses our mark of 10%."], "members": [{"member": "a B step (with a triangular microfacet) of Cu(111)", "r²SCAN+rVV10": -4.432, "PBEsol": -4.365, "RPBE": -3.177}, {"member": "a close-packed step of Cu(100)", "r²SCAN+rVV10": -4.473, "PBEsol": -4.405, "RPBE": -3.207}, {"member": "an A step (with a square microfacet) of Cu(111)", "r²SCAN+rVV10": -4.486, "PBEsol": -4.412, "RPBE": -3.227}], "agreement": {"margin": 0.02, "all methods": {"on_each_member's_sign": {"agree": 3, "disagree": 0}, "on_each_pair's_order": {"agree": 2, "disagree": 0, "too_close_to_tell": 1}}, "PBEsol against r²SCAN+rVV10": {"on_each_member's_sign": {"agree": 3, "disagree": 0}, "on_each_pair's_order": {"agree": 2, "disagree": 0, "too_close_to_tell": 1}, "mean_difference": 0.0697, "mean_absolute_difference_as_percent_of_the_mean_size": 1.6, "mean_absolute_difference_in_changes_between_members_as_percent_of_their_mean_size": 13.0}, "RPBE against r²SCAN+rVV10": {"on_each_member's_sign": {"agree": 3, "disagree": 0}, "on_each_pair's_order": {"agree": 2, "disagree": 0, "too_close_to_tell": 1}, "mean_difference": 1.26, "mean_absolute_difference_as_percent_of_the_mean_size": 28.2, "mean_absolute_difference_in_changes_between_members_as_percent_of_their_mean_size": 20.4}}}]}